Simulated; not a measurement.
{"series": "A molecule parts over two of the surface's atoms (the proton's relay: none; the surface: bare tetragonal SrTiO₃(001), TiO₂-ended; the atoms to which its halves are drawn: Ti and O)", "what_changes": "the etchant", "about": "These values are gathered from the members' own records, and the series may have further members that aren't given here. A pair of members is compared in the methods that have both. The methods disagree on it if two put it in opposite orders, each by more than any stated margin, and it's otherwise too close to tell if one is within that margin. Signs are counted likewise. A percentage is null where the mean size is within the margin. Agreement between methods doesn't show that they're right.", "quantities": [{"quantity": "the largest rise on the whole way from the reactants to the products, any desorption included, in eV", "methods_and_checks": ["Plane-wave PAW DFT on slabs in the DFT code, with no zero-point terms. A learned potential proposed the structures, r²SCAN+rVV10 converged them, and any other method is a single point on those. This sort of step hasn't been checked against measurements. Where 17 saddles from the same search were set against experiments, mostly for small molecules on silicon and metals, r²SCAN+rVV10's energy from the gas was off by 0.38 eV on average (70% of their mean size), and too low in 16. RPBE has no dispersion term, so can put a state that dispersion binds, as it does a large adsorbed molecule, far too high. The methods' agreement is therefore also counted without it."], "members": [{"member": "HBr", "note": "No saddle was found. Its own record lists a doubt.", "r²SCAN+rVV10": 0.0}, {"member": "HCl", "note": "No saddle was found. Its own record lists a doubt.", "r²SCAN+rVV10": 0.0}, {"member": "HF", "note": "No saddle was found. Its own record lists a doubt.", "r²SCAN+rVV10": 0.0}]}, {"quantity": "the reaction energy, in eV", "methods_and_checks": ["Plane-wave PAW DFT on slabs in the DFT code, with no zero-point terms. A learned potential proposed the structures, r²SCAN+rVV10 converged them, and any other method is a single point on those. This sort of step hasn't been checked against measurements. Where 17 saddles from the same search were set against experiments, mostly for small molecules on silicon and metals, r²SCAN+rVV10's energy from the gas was off by 0.38 eV on average (70% of their mean size), and too low in 16. RPBE has no dispersion term, so can put a state that dispersion binds, as it does a large adsorbed molecule, far too high. The methods' agreement is therefore also counted without it."], "members": [{"member": "HBr", "note": "Its own record lists a doubt. Its path ends as Br (on 1 Ti) + H (on 1 O).", "r²SCAN+rVV10": -1.93, "HSE06-D3(BJ)": -2.08, "rev-vdW-DF2": -1.69, "RPBE": -1.32, "ωB97M-V": -1.98}, {"member": "HCl", "note": "Its own record lists a doubt. Its path ends as Cl (on 1 Ti) + H (on 1 O).", "r²SCAN+rVV10": -1.87, "HSE06-D3(BJ)": -1.97, "rev-vdW-DF2": -1.65, "RPBE": -1.3, "ωB97M-V": -1.93}, {"member": "HF", "note": "Its own record lists a doubt. Its path ends as F (on 1 Ti) + H (on 1 O).", "r²SCAN+rVV10": -2.02, "HSE06-D3(BJ)": -1.97, "rev-vdW-DF2": -1.81, "RPBE": -1.54, "ωB97M-V": -2.07}], "agreement": {"margin": 0.03, "all methods but RPBE": {"on_each_member's_sign": {"agree": 3, "disagree": 0}, "on_each_pair's_order": {"agree": 1, "disagree": 1, "too_close_to_tell": 1}}, "all methods": {"on_each_member's_sign": {"agree": 3, "disagree": 0}, "on_each_pair's_order": {"agree": 0, "disagree": 1, "too_close_to_tell": 2}}, "HSE06-D3(BJ) against r²SCAN+rVV10": {"on_each_member's_sign": {"agree": 3, "disagree": 0}, "on_each_pair's_order": {"agree": 1, "disagree": 1, "too_close_to_tell": 1}, "mean_difference": -0.0667, "mean_absolute_difference_as_percent_of_the_mean_size": 5.2, "mean_absolute_difference_in_changes_between_members_as_percent_of_their_mean_size": 133.3}, "rev-vdW-DF2 against r²SCAN+rVV10": {"on_each_member's_sign": {"agree": 3, "disagree": 0}, "on_each_pair's_order": {"agree": 3, "disagree": 0}, "mean_difference": 0.223, "mean_absolute_difference_as_percent_of_the_mean_size": 11.5, "mean_absolute_difference_in_changes_between_members_as_percent_of_their_mean_size": 20.0}, "ωB97M-V against r²SCAN+rVV10": {"on_each_member's_sign": {"agree": 3, "disagree": 0}, "on_each_pair's_order": {"agree": 3, "disagree": 0}, "mean_difference": -0.0533, "mean_absolute_difference_as_percent_of_the_mean_size": 2.7, "mean_absolute_difference_in_changes_between_members_as_percent_of_their_mean_size": 6.7}, "RPBE against r²SCAN+rVV10": {"on_each_member's_sign": {"agree": 3, "disagree": 0}, "on_each_pair's_order": {"agree": 2, "disagree": 0, "too_close_to_tell": 1}, "mean_difference": 0.553, "mean_absolute_difference_as_percent_of_the_mean_size": 28.5, "mean_absolute_difference_in_changes_between_members_as_percent_of_their_mean_size": 86.7}}}]}